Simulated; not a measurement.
{"material": "amorphous Zn₀.₆Ba₀.₄O₁ on GaN", "family": "amorphous insulators on GaN and silicon carbide", "design": {"channel": "GaN", "host": "Zn", "guest": "Ba", "share": 0.4, "nitrogen": 0}, "what": "one cell of amorphous Zn₀.₆Ba₀.₄O₁", "formula": "Ba23Zn34O57", "method": "Quenched from the melt with the learned potential PET-MAD, which also gave the vibrations, and relaxed with its cell in r²SCAN (our DFT code). The gap with vibrations is from one snapshot, so its difference from the gap at rest is noisy. A gap is at Γ. It passes over one filled level for every 20 anions, and up to as many empty ones that are spread over fewer than ten atoms. The optical permittivity is from r²SCAN in VASP.", "check_against_measurements": {"summary": "Barriers for holes were compared with 18 photoemission values from three groups, mostly of simple oxides on GaN. A change of insulator within one group's values was 0.63 eV off, against 1.03 eV for predicting no change, but among the metal oxides alone it was hardly better than predicting no change. Barriers for electrons failed the same check (1.6 eV off, no better than no change), and oxynitrides, the interface's own dipole and the other properties are unchecked.", "properties": {"barrier for holes": {"bar": "missed, with an error in a change of 0.63 eV, where 0.5 was allowed and predicting no change gives 1.03", "least_change_taken_as_resolved": "0.65 eV"}}, "failed": {"barrier for electrons": "an error in a change of 1.63 eV, against a bar of 0.50 and 1.60 for predicting no change"}}, "known_limit": "Against 12 measured cases on GaN and SiC, ten of this method's conduction edges were within about 0.8 eV, as often high as low. MgO's was about 3 eV too low, and that of an oxide of Al and Ti 1.5 eV too high. So a change in the barrier for electrons between insulators was no better than predicting none.", "caveats": ["By our own rule, a cell is partly crystallised if its cations' strongest Bragg peak is over half a perfect crystal's. Glassy ones have 0.15 to 0.4 of it, and some lie between.", "The hybrid's gaps of these glasses can miss those of real films by about 2 eV either way. Silica's is 9.9 eV against a measured 8.9 (Afanas'ev and Stesmans, 2000), and MgO's barriers on GaN are 2.3 eV for holes and 0.1 for electrons, against a measured 1.2 and 2.8 (Supardan and colleagues, 2019)."], "quench_ps": 13.8, "partly_crystallised": false, "density_g_cm3": 4.944, "optical_permittivity_zz": 3.475, "gap_ev": {"r2scan": 2.143, "hse06": 3.193, "dielectric_dependent_pbe0": 4.249, "dielectric_dependent_pbe0_with_vibrations": 4.121}, "cations": {"Ba": {"anions_around": 5.652, "median_bond_angstrom": 2.697}, "Zn": {"anions_around": 3.5, "median_bond_angstrom": 1.93}}, "largest_force_left_ev_angstrom": 0.038, "structure_from_learned_potential": {"lattice_angstrom": [[12.848, 0.0, 0.0], [0.0, 12.848, 0.0], [0.0, 0.0, 12.848]], "sites_fractional": [["O", 0.8424, 0.3526, 0.8069], ["Ba", 0.3132, 0.2734, 0.9411], ["O", 0.2199, 0.8933, 0.1769], ["O", 0.3398, 0.361, 0.1335], ["Ba", 0.0452, 0.3069, 0.8184], ["O", 0.5139, 0.1974, 0.95], ["Zn", 0.341, 0.8154, 0.2008], ["Zn", 0.2051, 0.2172, 0.3759], ["Zn", 0.0013, 0.2043, 0.2649], ["Zn", 0.4585, 0.3599, 0.4101], ["O", 0.6178, 0.1759, 0.4386], ["Ba", 0.3023, 0.2181, 0.6474], ["O", 0.4379, 0.1035, 0.5663], ["Zn", 0.4139, 0.4476, 0.6632], ["O", 0.9461, 0.5324, 0.6632], ["Zn", 0.4564, 0.1028, 0.0724], ["Ba", 0.7893, 0.3917, 0.3597], ["Zn", 0.3584, 0.2382, 0.2258], ["O", 0.4475, 0.8249, 0.3017], ["Zn", 0.0304, 0.4304, 0.2759], ["O", 0.1901, 0.4188, 0.8925], ["O", 0.7806, 0.0635, 0.9223], ["Zn", 0.9124, 0.6606, 0.1935], ["Zn", 0.6337, 0.5403, 0.9991], ["O", 0.2853, 0.1193, 0.2985], ["Zn", 0.8761, 0.3985, 0.657], ["Zn", 0.5247, 0.2785, 0.8232], ["O", 0.278, 0.5154, 0.6519], ["Zn", 0.0013, 0.2963, 0.4911], ["O", 0.7368, 0.4224, 0.0218], ["Zn", 0.2558, 0.033, 0.1818], ["Zn", 0.7616, 0.6661, 0.3913], ["O", 0.6916, 0.5782, 0.859], ["O", 0.9455, 0.1042, 0.1786], ["O", 0.423, 0.649, 0.8573], ["O", 0.1571, 0.5166, 0.269], ["O", 0.0182, 0.7517, 0.1956], ["Ba", 0.6005, 0.0252, 0.8752], ["Zn", 0.261, 0.653, 0.5739], ["O", 0.3225, 0.334, 0.3562], ["Zn", 0.9743, 0.5669, 0.5123], ["Ba", 0.1347, 0.7649, 0.0271], ["Ba", 0.3233, 0.532, 0.0116], ["O", 0.7228, 0.8301, 0.1021], ["Ba", 0.8024, 0.1711, 0.7258], ["Ba", 0.9099, 0.9186, 0.1472], ["Zn", 0.6172, 0.3909, 0.6267], ["O", 0.1185, 0.2954, 0.2718], ["O", 0.7903, 0.6078, 0.2582], ["Zn", 0.6004, 0.2411, 0.3051], ["O", 0.9169, 0.3994, 0.1859], ["Ba", 0.4835, 0.5894, 0.2817], ["O", 0.9931, 0.4412, 0.4291], ["O", 0.6522, 0.9513, 0.2992], ["Zn", 0.6296, 0.9339, 0.1545], ["Ba", 0.5625, 0.3371, 0.1002], ["O", 0.1705, 0.6392, 0.8578], ["O", 0.511, 0.4551, 0.9518], ["O", 0.8619, 0.7842, 0.7213], ["Ba", 0.1969, 0.4492, 0.4716], ["Ba", 0.7813, 0.7673, 0.9072], ["O", 0.257, 0.8611, 0.8718], ["Ba", 0.5063, 0.7433, 0.6896], ["Ba", 0.0449, 0.6957, 0.7063], ["O", 0.5594, 0.3944, 0.3104], ["O", 0.4026, 0.3448, 0.7729], ["O", 0.8558, 0.0167, 0.5799], ["Zn", 0.9128, 0.008, 0.8988], ["Zn", 0.2337, 0.3978, 0.2284], ["O", 0.1488, 0.2443, 0.5093], ["Zn", 0.2536, 0.8927, 0.7313], ["O", 0.237, 0.9945, 0.6333], ["Zn", 0.5487, 0.2028, 0.5687], ["Ba", 0.1607, 0.0328, 0.9235], ["O", 0.6176, 0.6949, 0.3999], ["Zn", 0.7178, 0.6855, 0.1442], ["Zn", 0.407, 0.7744, 0.4429], ["O", 0.9583, 0.2729, 0.6338], ["O", 0.6121, 0.2481, 0.7036], ["Ba", 0.1522, 0.7028, 0.3302], ["O", 0.5981, 0.832, 0.836], ["Ba", 0.7563, 0.6106, 0.6471], ["Ba", 0.7877, 0.0847, 0.3876], ["O", 0.7507, 0.4203, 0.5726], ["Ba", 0.0536, 0.0872, 0.6208], ["O", 0.3361, 0.6497, 0.4392], ["Ba", 0.4686, 0.0397, 0.3696], ["O", 0.5479, 0.5246, 0.6801], ["O", 0.3306, 0.6904, 0.1259], ["O", 0.1988, 0.1798, 0.8077], ["O", 0.8456, 0.6327, 0.0556], ["Zn", 0.853, 0.8976, 0.6461], ["O", 0.1145, 0.6416, 0.5224], ["O", 0.9867, 0.0947, 0.8073], ["Zn", 0.3726, 0.9739, 0.5836], ["O", 0.2949, 0.7578, 0.6744], ["O", 0.5854, 0.6251, 0.1101], ["O", 0.4622, 0.8744, 0.5295], ["O", 0.9854, 0.9002, 0.9678], ["Zn", 0.6014, 0.8242, 0.3422], ["O", 0.4938, 0.1732, 0.2093], ["O", 0.5289, 0.9732, 0.0584], ["Ba", 0.8294, 0.2256, 0.0727], ["O", 0.8635, 0.6652, 0.4891], ["O", 0.7244, 0.2399, 0.2271], ["Ba", 0.4939, 0.7765, 0.9987], ["O", 0.4776, 0.3511, 0.5543], ["Zn", 0.2186, 0.5104, 0.7871], ["O", 0.3048, 0.1052, 0.0622], ["Zn", 0.8467, 0.4909, 0.0987], ["Zn", 0.5221, 0.5319, 0.8269], ["Zn", 0.766, 0.4509, 0.872], ["Zn", 0.2933, 0.7151, 0.824], ["O", 0.9214, 0.2236, 0.3904]]}, "structure_after_r2scan": {"lattice_angstrom": [[13.046, 0.306, -0.228], [0.306, 13.103, 0.129], [-0.228, 0.129, 12.377]], "sites_fractional": [["O", 0.8414, 0.3647, 0.8175], ["Ba", 0.3141, 0.2707, 0.9392], ["O", 0.2255, 0.8991, 0.1575], ["O", 0.337, 0.3538, 0.1311], ["Ba", 0.0403, 0.3127, 0.8421], ["O", 0.5193, 0.1971, 0.9547], ["Zn", 0.3386, 0.8117, 0.2048], ["Zn", 0.2038, 0.2082, 0.3775], ["Zn", 0.9918, 0.2051, 0.2637], ["Zn", 0.4481, 0.3541, 0.402], ["O", 0.6158, 0.1643, 0.4537], ["Ba", 0.3087, 0.2113, 0.6492], ["O", 0.4787, 0.0946, 0.652], ["Zn", 0.4129, 0.441, 0.6586], ["O", 0.94, 0.5372, 0.6592], ["Zn", 0.4739, 0.1021, 0.076], ["Ba", 0.7876, 0.3908, 0.3559], ["Zn", 0.3528, 0.22, 0.2149], ["O", 0.4547, 0.8283, 0.2995], ["Zn", 0.0262, 0.4179, 0.2679], ["O", 0.1912, 0.4227, 0.8931], ["O", 0.7751, 0.0532, 0.8963], ["Zn", 0.9185, 0.6571, 0.1644], ["Zn", 0.619, 0.5468, 0.0058], ["O", 0.2935, 0.1087, 0.3137], ["Zn", 0.8748, 0.4072, 0.6629], ["Zn", 0.527, 0.2803, 0.8256], ["O", 0.28, 0.5163, 0.647], ["Zn", 0.9991, 0.2962, 0.4957], ["O", 0.7202, 0.4266, 0.0274], ["Zn", 0.2656, 0.0274, 0.1939], ["Zn", 0.7799, 0.6681, 0.3767], ["O", 0.6711, 0.5835, 0.8554], ["O", 0.9289, 0.1032, 0.1859], ["O", 0.4168, 0.6526, 0.8555], ["O", 0.1481, 0.4984, 0.2625], ["O", 0.0202, 0.7442, 0.181], ["Ba", 0.5899, 0.0286, 0.848], ["Zn", 0.2573, 0.651, 0.5657], ["O", 0.314, 0.321, 0.3593], ["Zn", 0.9745, 0.5623, 0.502], ["Ba", 0.1356, 0.766, 0.0135], ["Ba", 0.3189, 0.5318, 0.016], ["O", 0.7452, 0.8258, 0.1095], ["Ba", 0.8077, 0.1824, 0.7254], ["Ba", 0.9188, 0.9172, 0.1498], ["Zn", 0.6179, 0.3979, 0.6239], ["O", 0.1147, 0.2807, 0.263], ["O", 0.8065, 0.599, 0.2476], ["Zn", 0.5994, 0.2407, 0.3197], ["O", 0.9144, 0.3816, 0.1749], ["Ba", 0.4899, 0.5989, 0.2899], ["O", 0.9899, 0.4365, 0.4246], ["O", 0.6572, 0.9433, 0.3027], ["Zn", 0.6424, 0.9245, 0.1496], ["Ba", 0.5546, 0.3373, 0.1059], ["O", 0.166, 0.6418, 0.8439], ["O", 0.5005, 0.4646, 0.959], ["O", 0.8446, 0.7884, 0.7151], ["Ba", 0.19, 0.4361, 0.477], ["Ba", 0.7605, 0.7685, 0.9002], ["O", 0.2591, 0.8593, 0.8685], ["Ba", 0.4993, 0.734, 0.6839], ["Ba", 0.0303, 0.6983, 0.6889], ["O", 0.555, 0.395, 0.3163], ["O", 0.3999, 0.34, 0.7725], ["O", 0.8712, 0.0268, 0.5888], ["Zn", 0.9133, 0.0116, 0.8988], ["Zn", 0.2298, 0.3824, 0.2254], ["O", 0.1458, 0.2399, 0.5124], ["Zn", 0.2599, 0.896, 0.7219], ["O", 0.2584, 0.0071, 0.6296], ["Zn", 0.555, 0.203, 0.5868], ["Ba", 0.1646, 0.0346, 0.9371], ["O", 0.6365, 0.6907, 0.4058], ["Zn", 0.7202, 0.6838, 0.1405], ["Zn", 0.3999, 0.7905, 0.4424], ["O", 0.9637, 0.2839, 0.6453], ["O", 0.6238, 0.2668, 0.7144], ["Ba", 0.1598, 0.6801, 0.3142], ["O", 0.5781, 0.8342, 0.8317], ["Ba", 0.7518, 0.619, 0.6279], ["Ba", 0.7935, 0.0868, 0.3823], ["O", 0.7482, 0.4283, 0.57], ["Ba", 0.0643, 0.0997, 0.6421], ["O", 0.3402, 0.6662, 0.4357], ["Ba", 0.4847, 0.0347, 0.3719], ["O", 0.5369, 0.5218, 0.6728], ["O", 0.3197, 0.6815, 0.1483], ["O", 0.1968, 0.1782, 0.8054], ["O", 0.8404, 0.6214, 0.0376], ["Zn", 0.8506, 0.9084, 0.6502], ["O", 0.1147, 0.6292, 0.5132], ["O", 0.9897, 0.1159, 0.8359], ["Zn", 0.4019, 0.9852, 0.6069], ["O", 0.2894, 0.7626, 0.6594], ["O", 0.5831, 0.6466, 0.1098], ["O", 0.4667, 0.8819, 0.5291], ["O", 0.9995, 0.9085, 0.9672], ["Zn", 0.6081, 0.8192, 0.3463], ["O", 0.4975, 0.1722, 0.2183], ["O", 0.5392, 0.9718, 0.0516], ["Ba", 0.8134, 0.2246, 0.0672], ["O", 0.8777, 0.6776, 0.4847], ["O", 0.7182, 0.2397, 0.2353], ["Ba", 0.4695, 0.7933, 0.9889], ["O", 0.4773, 0.3425, 0.5532], ["Zn", 0.2135, 0.5105, 0.7806], ["O", 0.3194, 0.1135, 0.0823], ["Zn", 0.8391, 0.4847, 0.0961], ["Zn", 0.5151, 0.5345, 0.8252], ["Zn", 0.7533, 0.4601, 0.8726], ["Zn", 0.2855, 0.7118, 0.8106], ["O", 0.9171, 0.2261, 0.3947]]}, "run_times": ["r²SCAN and HSE06 on the channel's crystal in our DFT code (4 atoms): 11 s on 16 vCPUs (Intel Xeon).", "melt, quench and vibrations of the glass with PET-MAD, 6 runs (114 atoms): 1,185 to 1,468 s each on 4 vCPUs (AMD EPYC, Intel Xeon).", "r²SCAN relaxation of the glass in our DFT code, 6 runs (114 atoms): 325 to 1,140 s each on 16 vCPUs (Intel Xeon).", "levels of the glass in our DFT code, once with HSE06 and twice with dielectric-dependent PBE0, 6 runs (114 atoms): 638 to 1,813 s each on 16 vCPUs (Intel Xeon).", "melt and quench of the insulator on the channel with PET-MAD, 10 runs (297 atoms): 669 to 1,508 s each on 16 vCPUs (AMD EPYC, Intel Xeon).", "r²SCAN relaxation of the stack in our DFT code, 10 runs (387 atoms): 534 to 1,315 s each on 16 vCPUs (Intel Xeon)."]}